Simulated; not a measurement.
{"material": "amorphous SiO₂/largely crystalline HfO₂ with an oxide layer of 75% Ta and 25% P", "family": "dipole layers between amorphous silica and largely crystalline hafnia", "design": {"dopant": "Ta", "codopant": "P", "share": 25}, "added_cations_1e14_per_cm2": {"P": 1.81, "Ta": 5.44}, "method": "Learned potentials made this structure. NEP89 quenched the two films, and PET-MAD relaxed them, and then, with every mass set to 25 u, melted the middle of the stack at 5000 K, held it at 3200 K for 4.5 ps, cooled it to 1400 K in 9 ps and then to 100 K, and relaxed it. r²SCAN at 500 eV (PAW, Γ point, dipole correction) then relaxed it for up to 12 steps, towards 0.12 eV/Å. Atoms tagged 0 stayed where the potentials put them, and those tagged 2 moved as one body. The undoped stacks' and crystalline oxides' values were calculated beforehand in the DFT code, with the same PAW files. A threshold shift is the vacuum step of a blank, which is the same stack with a layer of HfO₂, less this stack's. In trials with P alone, no chain of bonds joined the silica to the hafnia in 3 of 16 cells. The shift of such a cell is that of two separate faces with the oxide between them, and not of a bonded gate stack.", "check_against_measurements": "This method missed its check: for six elements, differences between mean shifts were 0.32 V off, where 0.25 was allowed and predicting no change gives 0.44. That supports a large change's direction, and not its size. The other quantities are unchecked.", "limits": "There is no silicon channel, gate metal or fixed charge, and the layer was put at the interface by hand. The potentials have no explicit long-range electrostatics. PET-MAD's energies favour large dipoles more than r²SCAN's do, so it probably exaggerates differences between layers. The slab's free faces can set its gap. The melt's height is fixed by an assumed volume for each oxide, which the added thickness mostly repeats.", "note": "This is one small glass. Its step scatters from glass to glass by 0.6 to 1.2 V, depending on the layer, so only the mean of many is a prediction. A state's shares are as the DFT code divides it among the atoms, and another division would give other shares.", "zero_of_the_shifts": "The blank only adds HfO₂ to HfO₂, which should shift nothing, yet its vacuum step lies 0.26 ± 0.05 V from that of the stack with no layer, for an unknown cause. So the zero of these shifts is unsure by about that much, and those from the blank were mostly more negative than the measured ones. This layer's mean shift is negative from the blank and positive from the stack with no layer, so the calculation doesn't show which way it moves a threshold.", "threshold_shift_of_all_cells_V": {"mean": -0.209, "standard_error": 0.077, "cells": 125, "mean_from_the_stack_with_no_layer": 0.042}, "r2SCAN": {"vacuum_step_hafnia_less_silica_eV": -1.55, "slab_gap_eV": 3.433, "highest_filled_state_shares": {"O": 0.95, "Si": 0.01, "Hf": 0.02, "Ta": 0.01, "P": 0.0}, "lowest_empty_state_shares": {"O": 0.41, "Si": 0.0, "Hf": 0.59, "Ta": 0.01, "P": 0.0}, "threshold_shift_V": 0.211, "largest_force_left_eV_per_angstrom": 0.114, "dopants": {"P": {"effective_coordination_number": 3.91, "oxygen_bond_angstrom": 1.533, "share_of_its_oxygens_on_Si": 0.25, "share_of_its_oxygens_on_Hf": 0.5}, "Ta": {"effective_coordination_number": 4.95, "oxygen_bond_angstrom": 1.934, "share_of_its_oxygens_on_Si": 0.19, "share_of_its_oxygens_on_Hf": 0.69}}, "Si_O_Si_bridges": 44, "oxygens_on_one_Si": 8, "O_O_bonds": 0}, "structure_from_the_learned_potentials": {"cell_angstrom": [10.5, 10.5, 30.0], "elements": "O Si O O O O Si O O O Si O O O Si O O Si O Si O Si O O O Si O Si Si O Si Si O O O O Si O O O O O Si O O O O O Si Si Si Si O O O O O O O O Si O O Si Si Si O O Si O Si O Hf O O O Hf Hf Hf O O O Hf Hf O O O Hf Hf O O Hf O O O O Hf O O Hf Hf Hf O O O O O O Hf O Hf O O O O O Hf O Hf Hf O Hf O Hf O O O O O O Hf O Hf O O O O O Hf Hf O O O O O O Ta O Ta O O O O O P O O Ta O O O Ta O O O Ta Ta O O O P O", "tags": "1010111101100101101110101000101111011100001000010010101001000001011011002222222111221221121211111221122211222111212121212121212122112212121112111111111111111111111111111111", "positions_angstrom": [[4.198, 1.541, 15.109], [9.276, 6.598, 8.8], [2.693, 0.46, 11.151], [2.996, 5.014, 5.082], [6.691, 2.751, 10.935], [8.155, 8.065, 12.526], [0.144, 5.488, 12.097], [0.186, 0.137, 12.17], [1.563, 6.036, 6.814], [8.659, 6.627, 10.305], [1.794, 10.419, 12.386], [9.256, 2.443, 7.367], [2.486, 1.594, 8.807], [0.001, 3.006, 14.201], [8.118, 1.306, 7.256], [7.87, 0.513, 11.11], [3.915, 4.084, 11.608], [5.619, 5.34, 8.354], [5.118, 0.926, 10.15], [3.518, 0.631, 9.794], [6.312, 4.794, 12.388], [3.418, 9.474, 7.337], [2.714, 3.13, 13.709], [8.483, 7.932, 8.281], [9.649, 9.552, 16.748], [4.455, 5.193, 5.785], [5.246, 6.572, 5.423], [1.819, 4.564, 6.15], [5.636, 2.27, 15.167], [4.248, 5.209, 7.443], [2.635, 1.836, 14.69], [0.389, 3.096, 10.222], [8.764, 6.006, 17.636], [10.194, 4.434, 10.911], [0.328, 7.123, 8.746], [4.436, 6.633, 12.016], [9.518, 0.308, 11.013], [1.682, 2.899, 11.178], [0.644, 3.569, 8.654], [4.739, 2.2, 7.5], [10.146, 8.079, 6.372], [4.772, 8.794, 6.761], [9.205, 7.824, 11.294], [6.522, 4.073, 7.834], [7.016, 1.912, 6.222], [3.622, 9.763, 8.939], [6.17, 6.789, 7.881], [6.095, 2.395, 13.595], [5.922, 2.996, 6.743], [5.887, 7.631, 6.508], [6.727, 1.312, 10.188], [8.675, 8.676, 6.856], [2.168, 0.586, 13.779], [8.685, 10.321, 6.904], [10.03, 1.677, 10.222], [0.257, 4.085, 6.047], [2.465, 3.141, 6.671], [8.488, 7.322, 15.494], [2.119, 8.528, 7.19], [7.323, 1.287, 8.671], [10.026, 3.853, 7.5], [3.101, 0.407, 6.604], [5.366, 3.873, 5.483], [5.038, 5.224, 11.482], [0.922, 7.451, 7.252], [6.845, 3.256, 12.464], [0.045, 7.088, 11.852], [9.201, 5.213, 7.901], [2.479, 3.791, 12.282], [5.419, 5.373, 9.927], [3.167, 1.871, 7.352], [7.318, 8.254, 6.018], [9.606, 2.424, 23.388], [8.251, 9.428, 24.848], [3.0, 5.924, 24.858], [8.25, 5.923, 24.85], [9.618, 5.923, 23.381], [6.949, 4.171, 24.487], [9.618, 9.425, 23.379], [4.662, 6.364, 21.285], [1.661, 2.643, 21.192], [8.385, 0.642, 18.756], [1.704, 7.674, 24.488], [6.955, 7.674, 24.479], [9.794, 5.766, 21.242], [8.192, 0.688, 22.898], [5.801, 2.426, 24.916], [7.26, 5.611, 15.993], [2.533, 1.024, 17.686], [2.942, 4.166, 22.907], [7.88, 3.709, 19.25], [1.696, 0.676, 24.495], [0.93, 7.332, 16.153], [8.37, 7.398, 20.021], [2.997, 7.556, 18.767], [2.535, 9.709, 16.999], [1.284, 0.757, 20.788], [0.548, 2.424, 24.918], [5.471, 4.172, 23.103], [9.55, 2.371, 18.725], [1.008, 4.452, 21.037], [4.366, 5.924, 23.386], [0.222, 4.172, 23.105], [5.81, 5.929, 24.908], [3.878, 2.545, 17.659], [9.657, 1.872, 20.893], [2.955, 7.676, 22.904], [5.47, 0.678, 23.103], [4.354, 2.425, 23.395], [6.721, 9.574, 21.048], [8.155, 0.393, 20.739], [1.692, 6.308, 20.882], [5.812, 9.423, 24.909], [0.764, 1.249, 18.832], [5.481, 7.676, 23.092], [6.153, 5.485, 17.55], [6.949, 0.677, 24.487], [4.536, 2.433, 21.366], [4.366, 9.426, 23.387], [6.519, 7.522, 20.989], [2.992, 2.427, 24.876], [0.011, 7.791, 20.639], [8.193, 4.165, 22.899], [3.204, 7.678, 20.641], [0.559, 5.928, 24.912], [4.816, 4.269, 19.38], [3.0, 9.427, 24.86], [9.219, 1.881, 16.817], [0.222, 0.678, 23.104], [2.941, 0.688, 22.909], [2.906, 7.744, 16.835], [4.923, 8.396, 16.887], [1.697, 4.171, 24.494], [8.242, 2.426, 24.867], [7.778, 9.863, 14.961], [0.233, 7.675, 23.095], [5.711, 7.894, 19.197], [8.206, 7.676, 22.894], [4.913, 0.55, 20.542], [6.054, 3.688, 20.68], [4.273, 9.303, 21.332], [0.558, 9.421, 24.911], [7.086, 5.498, 20.764], [5.163, 10.274, 18.632], [6.662, 1.736, 20.486], [9.524, 9.224, 10.523], [8.142, 0.332, 16.72], [7.143, 9.218, 17.568], [8.646, 5.469, 19.514], [3.379, 7.381, 14.78], [9.635, 9.544, 21.275], [6.636, 1.384, 16.106], [5.59, 3.8, 15.778], [10.383, 4.272, 19.334], [9.312, 3.819, 13.978], [1.57, 9.086, 20.832], [6.26, 6.722, 14.664], [3.916, 7.989, 13.207], [8.366, 4.147, 15.149], [5.494, 8.967, 13.476], [1.805, 1.897, 16.047], [4.555, 4.326, 17.479], [3.028, 0.726, 19.797], [2.396, 8.885, 12.529], [1.69, 5.2, 12.452], [9.858, 7.71, 16.938], [7.244, 8.281, 14.164], [0.062, 7.639, 18.715], [8.421, 3.179, 12.839], [3.302, 5.543, 17.004], [5.712, 8.947, 18.056], [9.644, 5.255, 13.373]]}, "structure_after_r2SCAN": {"cell_angstrom": [10.5, 10.5, 30.0], "elements": "O Si O O O O Si O O O Si O O O Si O O Si O Si O Si O O O Si O Si Si O Si Si O O O O Si O O O O O Si O O O O O Si Si Si Si O O O O O O O O Si O O Si Si Si O O Si O Si O Hf O O O Hf Hf Hf O O O Hf Hf O O O Hf Hf O O Hf O O O O Hf O O Hf Hf Hf O O O O O O Hf O Hf O O O O O Hf O Hf Hf O Hf O Hf O O O O O O Hf O Hf O O O O O Hf Hf O O O O O O Ta O Ta O O O O O P O O Ta O O O Ta O O O Ta Ta O O O P O", "tags": "1010111101100101101110101000101111011100001000010010101001000001011011002222222111221221121211111221122211222111212121212121212122112212121112111111111111111111111111111111", "positions_angstrom": [[4.085, 1.554, 15.07], [9.276, 6.598, 8.8], [2.689, 0.501, 11.136], [2.996, 5.014, 5.082], [6.665, 2.765, 10.902], [8.169, 8.227, 12.438], [0.098, 5.557, 12.056], [0.183, 0.107, 12.109], [1.563, 6.036, 6.814], [8.641, 6.659, 10.296], [1.793, 10.394, 12.336], [9.256, 2.443, 7.367], [2.486, 1.594, 8.807], [-0.114, 3.19, 14.259], [8.118, 1.306, 7.256], [7.862, 0.528, 11.11], [3.858, 4.142, 11.598], [5.619, 5.34, 8.354], [5.118, 0.92, 10.138], [3.52, 0.636, 9.786], [6.256, 4.811, 12.382], [3.418, 9.474, 7.337], [2.638, 3.135, 13.673], [8.483, 7.932, 8.281], [9.396, 9.572, 16.916], [4.455, 5.193, 5.785], [5.246, 6.572, 5.423], [1.819, 4.564, 6.15], [5.484, 2.348, 15.09], [4.248, 5.209, 7.443], [2.529, 1.834, 14.634], [0.354, 3.135, 10.219], [8.332, 6.116, 17.436], [10.169, 4.491, 10.869], [0.328, 7.123, 8.746], [4.432, 6.693, 11.971], [9.51, 0.332, 10.971], [1.642, 2.93, 11.165], [0.644, 3.569, 8.654], [4.739, 2.2, 7.5], [10.146, 8.079, 6.372], [4.772, 8.794, 6.761], [9.211, 7.896, 11.223], [6.522, 4.073, 7.834], [7.016, 1.912, 6.222], [3.622, 9.763, 8.939], [6.17, 6.789, 7.881], [6.018, 2.41, 13.542], [5.922, 2.996, 6.743], [5.887, 7.631, 6.508], [6.718, 1.316, 10.182], [8.675, 8.676, 6.856], [2.11, 0.562, 13.738], [8.685, 10.321, 6.904], [9.994, 1.722, 10.217], [0.257, 4.085, 6.047], [2.465, 3.141, 6.671], [8.269, 7.464, 15.369], [2.119, 8.528, 7.19], [7.323, 1.287, 8.671], [10.026, 3.853, 7.5], [3.101, 0.407, 6.604], [5.366, 3.873, 5.483], [4.994, 5.264, 11.469], [0.922, 7.451, 7.252], [6.793, 3.275, 12.429], [0.046, 7.16, 11.788], [9.201, 5.213, 7.901], [2.422, 3.834, 12.265], [5.407, 5.37, 9.92], [3.167, 1.871, 7.352], [7.318, 8.254, 6.018], [9.219, 2.681, 23.262], [7.864, 9.685, 24.722], [2.613, 6.181, 24.732], [7.864, 6.181, 24.724], [9.232, 6.18, 23.255], [6.562, 4.429, 24.361], [9.231, 9.682, 23.253], [4.326, 6.588, 21.169], [1.311, 2.881, 21.11], [8.129, 0.878, 18.664], [1.317, 7.931, 24.362], [6.569, 7.932, 24.353], [9.447, 6.008, 21.154], [7.805, 0.945, 22.772], [5.414, 2.683, 24.79], [6.933, 5.768, 15.774], [2.275, 1.144, 17.644], [2.555, 4.424, 22.781], [7.614, 3.983, 19.132], [1.309, 0.933, 24.369], [0.666, 7.442, 16.11], [8.03, 7.705, 19.921], [2.676, 7.606, 18.641], [2.187, 9.809, 17.011], [0.965, 1.002, 20.707], [0.161, 2.681, 24.791], [5.084, 4.429, 22.977], [9.276, 2.63, 18.637], [0.681, 4.695, 20.95], [3.979, 6.182, 23.259], [-0.164, 4.429, 22.979], [5.424, 6.186, 24.782], [3.591, 2.72, 17.54], [9.296, 2.15, 20.814], [2.568, 7.934, 22.778], [5.083, 0.935, 22.977], [3.967, 2.683, 23.268], [6.365, 9.858, 20.938], [7.825, 0.658, 20.625], [1.364, 6.552, 20.856], [5.425, 9.68, 24.783], [0.487, 1.499, 18.76], [5.094, 7.933, 22.965], [5.71, 5.808, 17.229], [6.562, 0.934, 24.36], [4.23, 2.703, 21.242], [3.979, 9.683, 23.261], [6.18, 7.785, 20.875], [2.605, 2.684, 24.75], [-0.344, 8.002, 20.552], [7.806, 4.422, 22.773], [2.866, 7.898, 20.499], [0.172, 6.185, 24.786], [4.575, 4.507, 19.185], [2.613, 9.684, 24.733], [9.056, 2.035, 16.732], [-0.165, 0.936, 22.978], [2.554, 0.945, 22.782], [2.64, 7.882, 16.723], [4.611, 8.642, 16.779], [1.311, 4.428, 24.368], [7.856, 2.683, 24.741], [7.772, 10.051, 14.876], [-0.154, 7.932, 22.969], [5.362, 8.184, 19.102], [7.819, 7.934, 22.768], [4.608, 0.804, 20.45], [5.764, 3.963, 20.526], [3.917, 9.543, 21.211], [0.171, 9.679, 24.784], [6.78, 5.783, 20.578], [4.788, 10.543, 18.501], [6.348, 1.997, 20.324], [9.522, 9.274, 10.407], [7.983, 0.489, 16.664], [6.809, 9.491, 17.477], [8.389, 5.764, 19.36], [3.279, 7.511, 14.743], [9.306, 9.797, 21.162], [6.478, 1.518, 16.073], [5.368, 3.9, 15.636], [10.097, 4.501, 19.238], [9.189, 3.954, 13.94], [1.21, 9.281, 20.575], [6.06, 6.977, 14.404], [3.975, 8.049, 13.198], [8.159, 4.317, 15.027], [5.455, 9.223, 13.356], [1.628, 1.91, 15.936], [4.238, 4.499, 17.293], [2.714, 0.961, 19.756], [2.453, 8.888, 12.449], [1.624, 5.234, 12.455], [9.569, 7.734, 16.871], [7.177, 8.517, 14.014], [-0.394, 7.29, 18.705], [8.371, 3.225, 12.8], [2.908, 5.624, 16.841], [5.378, 9.22, 17.943], [9.531, 5.363, 13.28]]}, "run_times": ["melt and quench of 2 cells with the learned potential PET-MAD, 64 runs (172 atoms): 3,131 to 8,071 s each on 4 vCPUs (AMD EPYC).", "r²SCAN relaxation, 128 runs (172 atoms): 114 to 1,486 s each on 16 vCPUs (AMD EPYC, Intel Xeon).", "HSE06 single point, 4 runs (172 atoms): 612 to 1,026 s each on 16 vCPUs (AMD EPYC, Intel Xeon)."]}